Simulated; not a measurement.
{"formula": "NaLa2TaO6", "space_group": "P2_1/c", "property": "relaxed structure and formation energy", "method": {"name": "r²SCAN", "program": "dft", "known_error": "On oxides and halides in our tests, it missed measured formation enthalpies by 0.07 eV per atom and volumes by 1% on average. Its competing phases and elements may have used one too. Put on one zero, their energies agreed within 0.13 meV per atom in nine of ten, but about one magnetic run in fifty ended in another state."}, "notes": ["A learned potential took the relaxation's first steps, and DFT finished it. No distortion of lower symmetry was looked for, except any that an order of spins or orbitals brings, so the crystal may be unstable against one.", "The values with spin–orbit coupling rest on a further run, with no atom moved. All the others leave it out.", "The hull is built from a list of measured and predicted phases of these elements, in the same method. Most of those were relaxed by a learned potential and then loosely by DFT, which in a few left the potential's cell as it was.", "In our tests the cohesive energies of 22 transition metals missed by 0.4 eV per atom on average, and a compound carries its elements' errors in proportion.", "A label such as O1 counts that element's sites, in the structure's order.", "The formation energy is relative to bcc Na, double hcp La, bcc Ta and O₂ molecules.", "Our list of phases has no other structure of this formula, so none was compared.", "In a wide-gap oxide of Ti, V, Nb, Ta, Mo or W, the gap in r²SCAN is typically 0 to 15% below the measured edge of absorption, by our tests."], "values": {"formation_energy_eV_per_atom": -3.351, "energy_above_hull_meV_per_atom": 0, "cohesive_energy_eV_per_atom": 6.75, "band_gap_eV": 4.54, "gap_is_direct": false, "least_direct_gap_eV": 4.64, "density_g_per_cm3": 6.91, "volume_Å3_per_atom": 13.88, "magnetic_order": "none", "formation_energy_with_spin_orbit_eV_per_atom": -3.351, "band_gap_with_spin_orbit_eV": 4.53, "least_direct_gap_with_spin_orbit_eV": 4.62, "dimensions_of_bonding": 3, "is_polar": false, "nearest_neighbours_Å": {"Ta–O": 1.98, "Na–O": 2.33, "La–O": 2.37}, "neighbours": {"Na": "6 O (2 at 2.33, 2 at 2.35 and 2 at 2.37 Å) [NaO₆ octahedron, angles 84 to 96°]", "La": "8 O at 2.37 to 3.02 Å [1 more O at 3.49 Å]", "Ta": "6 O (2 at 1.98, 2 at 1.99 and 2 at 2.00 Å) [TaO₆ octahedron]", "O1": "1 Ta at 1.98 Å, 1 Na at 2.33 Å and 3 La (1 at 2.41, 1 at 2.75 and 1 at 2.82 Å)", "O2": "1 Ta at 2.00 Å, 1 Na at 2.37 Å and 3 La (1 at 2.41, 1 at 2.66 and 1 at 3.02 Å)", "O3": "1 Ta at 1.99 Å, 1 Na at 2.35 Å and 2 La at 2.37 and 2.46 Å"}, "shortest_distances_of_other_pairs_Å": {"Na–La": 3.31, "La–Ta": 3.36}, "lowest_mixture_of_other_formulas": [{"formula": "La3TaO7", "space_group": "Cmcm", "share_of_atoms": 0.733, "formation_energy_eV_per_atom": -3.646, "structure_is_from": "the Materials Project"}, {"formula": "Na3TaO4", "space_group": "C2/m", "share_of_atoms": 0.267, "formation_energy_eV_per_atom": -2.521, "structure_is_by_analogy": true}], "energy_above_that_mixture_meV_per_atom": -5}, "structure": {"cell": {"a": 5.692, "b": 5.975, "c": 9.882, "beta": 124.32}, "sites": [["Na", "2a", 0, 0, 0], ["La", "4e", 0.2293, 0.0587, 0.7456], ["Ta", "2d", 0.5, 0, 0.5], ["O", "4e", 0.1634, 0.1753, 0.4489], ["O", "4e", 0.2615, 0.7226, 0.4304], ["O", "4e", 0.3884, 0.0521, 0.2718]], "relaxed_in": "r²SCAN", "before_relaxation": {"source": "a calculated one from the Materials Project", "space_group": "P2_1/c", "cell": {"a": 5.724, "b": 6.021, "c": 9.991, "beta": 123.99}, "sites": [["Na", "2a", 0, 0, 0], ["La", "4e", 0.2249, 0.0585, 0.7435], ["Ta", "2d", 0.5, 0, 0.5], ["O", "4e", 0.1623, 0.1752, 0.4479], ["O", "4e", 0.2553, 0.725, 0.4227], ["O", "4e", 0.3995, 0.0602, 0.2753]]}}, "notes_on_the_results": {"notes": ["Through its 6 O, Na shares faces with 2 La, edges with 4 La, and corners with 2 La and 6 Ta. Through its 8 O, La shares faces with 1 Na and 1 Ta, edges with 2 Na, 4 La and 2 Ta, and corners with 1 Na, 6 La and 1 Ta. Through its 6 O, Ta shares faces with 2 La, edges with 4 La, and corners with 6 Na and 2 La.", "The relaxed crystal is itself among the listed phases, one from the Materials Project, and the Materials Project or the COD lists a sample in its space group.", "No moments survive from a start with parallel spins.", "The band gap is indirect, from a point near k = (0.2, 0.43, −0.03) to Γ. The least direct gap lies at a point near k = (0.21, 0, −0.23). Here k is in the reciprocal axes of the conventional cell."]}, "run_times": {"relaxation_and_ground_state": ["r²SCAN single point, 2 runs (20 atoms): 5 s (24 k-points) and 25 s (36 k-points, spin-polarised) on 4 vCPUs.", "r²SCAN single point (20 atoms, 150 k-points): 11 s on 16 vCPUs (Intel Xeon).", "r²SCAN relaxation (20 atoms, 36 k-points, 5 steps): 12 s on 4 vCPUs (AMD EPYC 9R45).", "r²SCAN single point with band energies, 3 runs (20 atoms, 36 k-points): from 9 s (bands at 15 k-points) to 43 s (bands at 97 k-points) on 4 vCPUs, summing to 64 s.", "r²SCAN+SOC single point with band energies (20 atoms, 24 k-points, bands at 14 k-points): 15 s on 16 vCPUs (Intel Xeon).", "Together these used 14 vCPU-minutes."]}}